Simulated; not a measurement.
{"property": "adsorption energy", "adsorbate": "ZnEt2", "adsorbate_name": "diethylzinc", "adsorbate_formula": "C4H10Zn", "surface": "bare Re(0001)", "series": ["Adsorption of ZnEt2 on the close-packed faces of bare metals, changing the metal"], "definition": "The energy of the slab with one adsorbate, less those of the relaxed clean slab and the free adsorbate, so that a negative one means binding. It has no zero-point, thermal or spin–orbit term.", "method": "Plane-wave PAW DFT, with a dipole correction and Gaussian smearing of 0.2 eV, extrapolated to none. r²SCAN+rVV10 relaxed the slabs at a cutoff of 570 eV with a shifted 2×2 mesh, and their energies are single points with a Γ-centred 3×3 mesh. rev-vdW-DF2 and vdW-DF2 each relaxed the lowest structure and its references again, with no search of its own (so a looser form may be lower in it) and with the slab scaled to its own lattice, at 510 eV (570 for vdW-DF2). The free adsorbate is in a box, at Γ with 0.01 eV of smearing, relaxed from a conformer that the learned potential OrbMol chose. The DFT code's cutoffs are the middle of a smooth edge, and its single points have its search for lower electronic states. The slab's runs have no spin.", "slab": "The slab was cut from the bulk crystal, with 4 atomic layers. The lowest 2 are held at the bulk's places. Its cell has 64 Re, and one adsorbate on one side, which is 0.95 per nm².", "search": "The learned potential PET-MAD with D3 and another learned potential proposed poses from 240 starts and 48 further moves. DFT took a few steps in 14 trials, and went on to relax 6. The search was for the whole molecule, and didn't look for its reactions, whose products may lie much lower. Starts were put in contact, so a barrier may lie between the gas and a structure here.", "known_errors": "Against 21 measured energies of atoms, CH₃, CO and NO on late transition metals, most at a higher coverage than ours, r²SCAN+rVV10 failed our check. It missed them by 0.55 eV on average (23% of their mean), always binding too strongly, and changes between like cases by 0.14 eV (38%). The other methods' errors in the energies were 20% in rev-vdW-DF2, 8% in vdW-DF2 and 8% in RPBE. For CO and NO alone r²SCAN+rVV10's error was 51%, and it put CO on another site on 4 of 5 metals where it is measured on top. None of those adsorbates had Zn. Against the RPA on its own structures, on Cu, Ru, Mo and TiN, r²SCAN+rVV10 bound molecules more strongly by 0.42 eV on average (44%, in 38 cases), and atoms and radicals by 0.45 eV (12%, in 17). rev-vdW-DF2 did so by 21% and 13%. In 70 random cases, two searches that were at least as thorough as this one differed by over 0.05 eV in five (by up to 1.2 eV, or about 50%), and in a sixth only one of them found a minimum with the molecule whole. So a lower structure is missed in a few per cent or more. In 25 cases, 1.3 to 2 times the area moved the energy by 0.02 eV on average (1%), and 0.19 at most. On ten metallic faces two more held layers moved CO's and O's energies by 0.06 eV on average (2%), and by 0.13 at most.", "outcome": "No start stayed whole when DFT relaxed it, even one that began with no bond to the surface, so there is no value for the whole adsorbate. The rest is for the lowest product of those starts or of the same at other sites, which needn't be the lowest that there is.", "energy_of_that_product_eV": {"r²SCAN+rVV10": -2.93, "rev-vdW-DF2": -2.48, "vdW-DF2": -1.3}, "agreement": "The 3 functionals agree on the sign. They span 1.63 eV, or 56% of r²SCAN+rVV10's value.", "in_r²SCAN+rVV10": {"geometry": {"about": "A bond here is a distance within 0.4 Å of the sum of two covalent radii, or 0.3 Å with H.", "binding": "It is split into C2H5Zn (bonded to the surface's Re) and C2H5 (bonded to the surface's Re). Within the adsorbate 1 Zn–C bond opened.", "bonds_to_the_surface": {"adsorbate Zn (which had bonds to 2 C) to surface Re": {"ang": [2.68, 2.7, 2.74], "bond_index_ICOBI": [0.16, 0.15, 0.17]}, "adsorbate C (which had bonds to 1 C, 2 H and 1 Zn) to surface Re": {"ang": [2.3, 2.34, 2.35], "bond_index_ICOBI": [0.34, 0.28, 0.28]}, "adsorbate H (which had bonds to 1 C) to surface Re": {"ang": [2.01, 2.07, 2.08], "bond_index_ICOBI": [0.09, 0.06, 0.06]}, "adsorbate C (which had bonds to 1 C and 3 H) to surface Re": {"ang": [2.5], "bond_index_ICOBI": [0.11]}}, "height_of_its_lowest_C_over_the_outermost_Re_ang": 1.7, "its_most_changed_bonds_free_and_adsorbed_ang": {"C–H": [[1.092, 1.146], [1.096, 1.135], [1.096, 1.133], [1.094, 1.09]], "Zn–C": [[1.93, 1.957]]}, "largest_move_in_the_slab_but_for_H_ang": {"Re": 0.11}, "shortest_distance_to_its_periodic_images_ang": 2.91}, "rVV10's_term_within_the_whole_eV": -0.68, "bader_charges_e": {"net_on_the_adsorbate's_atoms": -0.31, "at_its_closest_bonds_before_and_after": {"adsorbate Zn (which had bonds to 2 C)": [0.78, 0.43], "adsorbate C (which had bonds to 1 C, 2 H and 1 Zn)": [-0.31, -0.44], "adsorbate C (which had bonds to 1 C and 3 H)": [0.06, -0.03], "adsorbate H (which had bonds to 1 C)": [-0.03, -0.02]}}, "dipole_of_the_free_adsorbate_debye": 0.04, "work_function_clean_and_covered_eV": [5.11, 4.36], "d_band_centre_of_the_clean_site_from_the_fermi_level_eV": {"Re": -0.39}, "structure": {"about": "In Å, from the slab's nearest atom, with z along the outward normal.", "cell_ang": [[11.006, 0.0, 0.0], [-5.503, 9.532, 0.0], [0.0, 0.0, 31.0]], "adsorbate": ["Zn 5.61 -1.56 2.09", "C 7.58 -0.73 3.97", "C 6.16 -1.30 3.94", "H 7.94 -0.56 4.99", "H 8.29 -1.42 3.49", "H 7.65 0.22 3.43", "H 5.46 -0.62 4.43", "H 6.11 -2.26 4.47", "C 0.33 0.21 2.47", "C 1.42 0.83 1.61", "H 0.72 -0.60 3.09", "H -0.19 0.96 3.07", "H -0.53 -0.31 1.91", "H 1.53 1.92 1.91", "H 2.42 0.39 1.92"], "nearest_atoms_of_the_slab": ["Re 0.00 0.00 0.00", "Re 1.40 2.44 -0.08", "Re 2.82 -0.01 -0.07", "Re 6.94 -2.39 -0.09", "Re 5.52 0.04 -0.09", "Re 4.14 -2.38 -0.08", "Re -2.74 0.02 -0.11", "Re -1.35 -2.38 -0.12", "Re 4.18 2.41 -0.13", "Re -1.38 2.42 -0.11", "Re 1.41 -2.40 -0.12", "Re 2.78 4.78 -0.11", "Re 1.40 0.81 -2.15", "Re 0.03 4.78 -0.10"]}}, "as_the_other_functionals_relaxed_it": {"rev-vdW-DF2": {"lattice_longer_by_percent": 0.5, "bond_from_its_Zn_to_Re_ang": 2.71}, "vdW-DF2": {"lattice_longer_by_percent": 3.0, "bond_from_its_Zn_to_Re_ang": 2.81}}, "orbital_levels_from_the_vacuum_eV": {"about": "An empty level within 1.2 eV of the vacuum is left out.", "r²SCAN+rVV10": {"free_adsorbate": {"highest_filled": -5.64}}}, "runs_below": "They are those on the slab with its adsorbate, and any that ran out of memory. The references' had like inputs, and are left out with their warnings. The first steps were stopped after six on purpose, which the DFT code can call a failure.", "run_times": ["run in the DFT code that needed more memory, 3 runs: 34 to 1,084 s each on 8 vCPUs (AMD EPYC, Intel Xeon).", "relaxations with a learned potential, and not DFT (79 atoms): 48 s on one shared H100.", "search for poses with the learned potential PET-MAD-S 1.6.0 and D3 (79 atoms): 1,643 s on 16 vCPUs (AMD EPYC).", "r²SCAN+rVV10 first steps from several poses in the DFT code, 5 runs (79 atoms): 299 to 1,632 s each on 8 vCPUs (Intel Xeon).", "r²SCAN+rVV10 relaxation, 6 runs (79 atoms): 1,123 to 3,155 s each on 8 vCPUs (AMD EPYC, Intel Xeon).", "r²SCAN+rVV10 single point (79 atoms): 430 s on 16 vCPUs (AMD EPYC).", "r²SCAN+rVV10 single point (79 atoms): 685 s on 8 vCPUs (Intel Xeon).", "rev-vdW-DF2 relaxation (79 atoms): 735 s on 8 vCPUs (Intel Xeon).", "rev-vdW-DF2 single point (79 atoms): 277 s on 8 vCPUs (Intel Xeon).", "vdW-DF2 relaxation (79 atoms): 1,613 s on 8 vCPUs (Intel Xeon).", "vdW-DF2 single point (79 atoms): 117 s on 16 vCPUs (Intel Xeon)."]}